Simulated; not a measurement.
{"formula": "La2MgZnS5", "space_group": "Cmc2_1", "property": "Seebeck coefficient against doping and temperature", "of": {"carriers": "holes"}, "method": {"name": "Boltzmann equation at a constant relaxation time, on r²SCAN's bands with spin–orbit coupling", "program": "The DFT code and BoltzTraP2 26.3.1", "known_error": "In our only tests with gaps over 1 eV in r²SCAN, on three oxides and TiCoSb, whose gaps reach 2.2 eV, it fell short of all 14 measured coefficients, typically by a third. Our checks add no k-points between the lines that a note describes, so a value can occasionally be off by several times what they show, above all where many bands cross near an edge, as in a supercell."}, "notes": ["Each mass is that of one parabolic band with as many holes and the same conductivity or Seebeck coefficient.", "The values without an axis are for grains of all orientations side by side.", "While one sign of carrier conducts, the coefficient depends on how the relaxation time changes with energy, and not on its length. The second set of values has scattering in proportion to the density of states, which in doped crystals missed measurements by more, nearly always falling short, and sometimes had the wrong sign.", "Doping only moves the Fermi level in the static crystal's bands, which is crude at 10²¹ per cm³. Phonon drag and polarons are left out, and whether the crystal can be so doped or so heated isn't calculated.", "The remaining notes are on the crystal's structure and ground state.", "The gap in r²SCAN is typically 20 to 30% too narrow, by our tests."], "structure": {"cell": {"a": 3.962, "b": 16.786, "c": 11.634}, "sites": [["La", "4a", 0, 0.1153, 0], ["La", "4a", 0, 0.1325, 0.3841], ["Mg", "4a", 0, 0.2045, 0.6759], ["Zn", "4a", 0, 0.4448, 0.2333], ["S", "4a", 0, 0.0493, 0.6332], ["S", "4a", 0, 0.2888, 0.0263], ["S", "4a", 0, 0.3123, 0.3279], ["S", "4a", 0, 0.3547, 0.687], ["S", "4a", 0, 0.4968, 0.9119]], "relaxed_in": "r²SCAN", "starting_structure": "a calculated one from the Alexandria database"}, "values": {"net_doping_per_cm3": [1e+18, 1e+19, 1e+20, 1e+21], "seebeck_coefficient_microvolt_per_K": {"300 K": [485, 292, 142, 56], "600 K": [625, 429, 246, 99], "900 K": [696, 499, 306, 136]}, "seebeck_coefficient_with_scattering_by_density_of_states_microvolt_per_K": {"300 K": [406, 213, 59, 18], "600 K": [521, 325, 146, 41], "900 K": [596, 399, 210, 68]}, "seebeck_coefficient_by_axis_microvolt_per_K": {"a": {"300 K": [518, 326, 168, 69], "600 K": [660, 463, 276, 124], "900 K": [731, 533, 339, 163]}, "b": {"300 K": [457, 264, 108, 46], "600 K": [584, 388, 208, 76], "900 K": [657, 460, 269, 105]}, "c": {"300 K": [511, 320, 166, null], "600 K": [643, 446, 258, null], "900 K": [null, null, null, null]}}, "conductivity_over_relaxation_time_1e18_per_ohm_m_s": {"300 K": [0.029, 0.28, 2.3, 19], "600 K": [0.022, 0.22, 2.1, 17], "900 K": [0.018, 0.18, 1.8, 15]}, "conductivity_over_relaxation_time_by_axis_1e18_per_ohm_m_s": {"a": {"300 K": [0.019, 0.19, 1.9, 20], "600 K": [0.019, 0.19, 1.9, 19], "900 K": [0.019, 0.19, 1.9, 18]}, "b": {"300 K": [0.045, 0.43, 2.9, 15], "600 K": [0.026, 0.25, 2.2, 13], "900 K": [0.018, 0.18, 1.6, 11]}, "c": {"300 K": [0.023, 0.23, 2.2, null], "600 K": [0.021, 0.21, 2.1, null], "900 K": [null, null, null, null]}}, "undoped_seebeck_coefficient_microvolt_per_K": {"900 K": -302}, "undoped_seebeck_coefficient_with_scattering_by_density_of_states_microvolt_per_K": {"900 K": -640}, "undoped_seebeck_coefficient_by_axis_microvolt_per_K": {"a": {"900 K": -447}, "b": {"900 K": 62}, "c": {"900 K": null}}, "undoped_conductivity_over_relaxation_time_1e18_per_ohm_m_s": {"900 K": 0.00035}, "undoped_conductivity_over_relaxation_time_by_axis_1e18_per_ohm_m_s": {"a": {"900 K": 0.00045}, "b": {"900 K": 0.00023}, "c": {"900 K": 0.00038}}, "undoped_carriers_of_each_sign_per_cm3": {"900 K": 6500000000000000.0}, "fermi_level_below_the_valence_band_top_eV": {"300 K": [-0.08, -0.02, 0.06, 0.22], "600 K": [-0.23, -0.11, 0.02, 0.21], "900 K": [-0.42, -0.24, -0.05, 0.18]}, "conductivity_mass_in_electron_masses": {"300 K": [0.97, 1.0, 1.2, 1.5], "600 K": [1.3, 1.3, 1.4, 1.7], "900 K": [1.5, 1.5, 1.6, 1.9]}, "seebeck_mass_in_electron_masses": {"300 K": [0.93, 0.96, 1.2, 1.9], "600 K": [1.4, 1.4, 1.5, 1.8], "900 K": [1.6, 1.6, 1.7, 1.8]}, "highest_power_factor_over_relaxation_time_1e10_W_per_m_K2_s": {"300 K": 7.3, "600 K": 18, "900 K": 28}, "doping_at_that_power_factor_per_cm3": {"300 K": 5e+20, "600 K": 5e+20, "900 K": 7e+20}, "seebeck_coefficient_at_that_power_factor_microvolt_per_K": {"300 K": 86, "600 K": 139, "900 K": 159}, "with_a_coefficient_of_at_least_100_microvolt_per_K": {"highest_power_factor_over_relaxation_time_1e10_W_per_m_K2_s": {"300 K": 6.9}, "doping_at_that_power_factor_per_cm3": {"300 K": 3e+20}, "seebeck_coefficient_at_that_power_factor_microvolt_per_K": {"300 K": 101}}, "gap_of_these_bands_eV": 1.55}, "ground_state": {"method": "r²SCAN", "program": "dft", "energy_above_hull_meV_per_atom": 15, "magnetic_order": "none"}, "notes_on_the_results": {"notes": ["The bands have a gap of 1.55 eV, against a gap of 1.57 eV without spin–orbit coupling. r²SCAN puts empty f bands too low and filled ones too high, so these results would be unreliable if the narrow f bands of La lay near a band edge, which this calculation doesn't tell.", "Within 0.3 eV of their top, the valence bands have maxima at Γ (one valley), at Γ (one valley, 0.11 eV lower) and at the zone-boundary point k = (0, 0, 0.5) (one valley, in one spin–orbit branch, 0.24 eV lower). Here k is in the reciprocal axes of the conventional cell. Valleys with a barrier of under 15 meV between them count as one. Where the coupling parts the spins, a valley that is named for a point may lie beside it. Where two bands cross, the interpolation can make the crossing look like a valley.", "The sums count the calculated bands' states within 1.2 eV of the band edges, with BoltzTraP2's limit on the Fermi function's argument (fd._FD_XMAX) set to 60. For the second set, our script finds the mean squared velocity at each energy in bins of 0.005 meV, on up to eight randomly shifted k-meshes.", "BoltzTraP2 interpolated the bands from 221 k-points that symmetry leaves distinct, and misses further points near the edges by about 2 meV. The crystal's lattice planes lie up to 11.6 Å apart, so each k-point near a band edge was put on a line of 12 across the zone, at right angles to those planes. As a check, the sums were repeated with lines of half as many, and with a Fourier series that is smoother from one line to the next, each time with other random shifts. That changes the given tables of Seebeck coefficients and conductivities by 5% or less, with a coefficient's size taken as at least 86 μV/K and at most 500. Any that it changes by over 5%, or doesn't give, is null, as is an axis's coefficient wherever its conductivity is. So is any mass or power factor that rests on one, or itself changes by over 10%, or whose best doping isn't settled.", "The undoped values hang on the gap, and the coefficient above all on the assumption that electrons and holes have the same relaxation time. At 900 K they hold only for a perfect crystal, since a real one's defects can outnumber so few carriers. At 300 and 600 K so few carriers cross the gap that they aren't given.", "The highest power factor is sought among the dopings of 10¹⁷ to 10²¹ per cm³ that give the coefficient the carriers' own sign, and leave the Fermi level within 0.5 eV of the gap. At 300 K its coefficient is under 100 μV/K in size, so the carriers' own conduction of heat would leave a poor thermoelectric."]}, "run_times": {"this_property": ["r²SCAN+SOC single point with band energies, 3 runs (18 atoms, 24 k-points): from 35 s (bands at 28 k-points) to 2.0 min (bands at 83 k-points) on 16 vCPUs (Intel Xeon), summing to 3.2 min.", "r²SCAN+SOC single point with band energies (18 atoms, 24 k-points, bands at 130 k-points): 4.2 min on 16 vCPUs (Intel Xeon).", "BoltzTraP2, band interpolation and Boltzmann transport, 3 runs (18 atoms, 28 bands): from 20 s to 27 s (both of those: 221 irreducible k-points) on 4 vCPUs (AMD EPYC), summing to 69 s.", "BoltzTraP2, band interpolation and search for valleys (18 atoms, 28 bands, 97 irreducible k-points): 2 s on 4 vCPUs (Intel Xeon).", "Together these used 2.1 vCPU-hours."]}}